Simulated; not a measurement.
{"formula": "VPt2Zn", "space_group": "P4/mmm", "property": "relaxed structure and formation energy", "method": {"name": "r²SCAN", "program": "our DFT code", "known_error": "On magnetic metals in our tests, it missed measured formation enthalpies by 0.08 eV per atom and volumes by 2% on average. Its competing phases and elements may have used one too. Put on one zero, their energies agreed within 0.13 meV per atom in nine of ten, but about one magnetic run in fifty ended in another state."}, "notes": ["A learned potential took the relaxation's first steps, and DFT finished it. No distortion of lower symmetry was looked for, except any that an order of spins or orbitals brings, so the crystal may be unstable against one.", "The values with spin–orbit coupling rest on a further run, with no atom moved and the spins started along c. All the others leave it out. In our tests on six compounds, our DFT code and VASP differed by 0.01 eV per atom on average in the coupling's effect on the formation energy.", "The hull is built from a list of measured and predicted phases of these elements, in the same method. Most of those were relaxed by a learned potential and then loosely by DFT, which in a few left the potential's cell as it was.", "In our tests the cohesive energies of 22 transition metals missed by 0.4 eV per atom on average, and a compound carries its elements' errors in proportion.", "The states at the Fermi level are averaged over about 0.1 eV.", "The formation energy is relative to bcc V, fcc Pt and hcp Zn.", "Our list of phases has no other structure of this formula, so none was compared."], "caution": "Some of these results are doubtful; see the notes after them.", "structure": {"cell": {"a": 2.793, "c": 7.332}, "sites": [["V", "1a", 0, 0, 0], ["Pt", "2h", 0.5, 0.5, 0.2513], ["Zn", "1b", 0, 0, 0.5]], "relaxed_in": "r²SCAN", "before_relaxation": {"source": "a calculated one from the Alexandria database", "space_group": "P4/mmm", "cell": {"a": 2.783, "c": 7.497}, "sites": [["V", "1a", 0, 0, 0], ["Pt", "2h", 0.5, 0.5, 0.2438], ["Zn", "1b", 0, 0, 0.5]]}}, "values": {"formation_energy_eV_per_atom": -0.662, "energy_above_hull_meV_per_atom": 0, "cohesive_energy_eV_per_atom": 5.04, "band_gap_eV": 0.0, "states_at_fermi_level_per_eV_per_atom": 0.36, "unenhanced_sommerfeld_coefficient_mJ_per_K2_per_mol_of_atoms": 0.86, "density_g_per_cm3": 14.7, "volume_Å3_per_atom": 14.3, "magnetic_order": "antiferromagnetic", "kind_of_order_is_decided_in_this_method": true, "net_moment_μB_per_formula_unit": 0.0, "formation_energy_with_spin_orbit_eV_per_atom": -0.642, "band_gap_with_spin_orbit_eV": 0.0, "states_at_fermi_level_with_spin_orbit_per_eV_per_atom": 0.38, "dimensions_of_bonding": 3, "is_polar": false, "nearest_neighbours_Å": {"Pt–Zn": 2.69, "V–Pt": 2.7}, "neighbours": {"V": "8 Pt at 2.70 Å and 4 V at 2.79 Å [cuboctahedron]", "Pt": "4 Zn at 2.69 Å, 4 V at 2.70 Å and 4 Pt at 2.79 Å [cuboctahedron]", "Zn": "8 Pt at 2.69 Å and 4 Zn at 2.79 Å [cuboctahedron]"}, "shortest_distances_of_other_pairs_Å": {"V–Zn": 3.67}, "lowest_mixture_of_other_formulas": [{"formula": "VPt", "space_group": "Pmma", "share_of_atoms": 0.5, "formation_energy_eV_per_atom": -0.678, "structure_is_from": "the Materials Project"}, {"formula": "PtZn", "space_group": "P4/mmm", "share_of_atoms": 0.5, "formation_energy_eV_per_atom": -0.632, "structure_is_from": "the Materials Project"}], "energy_above_that_mixture_meV_per_atom": -7}, "notes_on_the_results": {"notes": ["The relaxed crystal is itself among the listed phases, one from Alexandria.", "Only some starts reach its moments, and DFT often gives such a metal moments that the real one lacks, so this one's may not be real.", "In its magnetic order, a distortion strains the crystal by up to 0.4%, which is averaged out in the structure that is given."]}, "run_times": {"relaxation_and_ground_state": ["The learned potential PET-OMat, first guess at the structure, which DFT may not use (4 atoms): 7 s on 4 vCPUs (Intel Xeon).", "Our DFT code, r²SCAN single point, 15 runs: from 5 s (4 atoms, 600 k-points, light settings) to 19 s (8 atoms, 300 k-points, spin-polarised, light settings) on 4 vCPUs (AMD EPYC), summing to 2.6 min.", "Our DFT code, r²SCAN single point, 3 runs (spin-polarised): from 15 s (16 atoms, 200 k-points, light settings) to 30 s (8 atoms, 1,944 k-points) on 16 vCPUs (AMD EPYC), summing to 63 s.", "Our DFT code, r²SCAN relaxation, 6 runs (4 atoms, spin-polarised): from 14 s (726 k-points, 2 steps) to 29 s (845 k-points, 7 steps) on 4 vCPUs (AMD EPYC), summing to 2.0 min.", "Our DFT code, r²SCAN relaxation, 5 runs: from 11 s (4 atoms, 3,888 k-points, 4 steps) to 26 s (4 atoms, 3,888 k-points, spin-polarised, 5 steps) on 16 vCPUs (AMD EPYC), summing to 87 s.", "Our DFT code, r²SCAN single point with band energies (8 atoms, 1,944 k-points, bands at 311 k-points, spin-polarised): 47 s on 16 vCPUs (AMD EPYC).", "Our DFT code, r²SCAN single point with density of states (8 atoms, 180 k-points, 1,440-point k-mesh for the density of states, spin-polarised): 11 s on 16 vCPUs (AMD EPYC).", "Our DFT code, r²SCAN+SOC single point with density of states (8 atoms, 180 k-points, 1,440-point k-mesh for the density of states): 99 s on 16 vCPUs (AMD EPYC).", "Together these used 1.7 vCPU-hours."]}}